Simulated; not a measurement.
{"formula": "Hf2RhAu", "space_group": "P4/mmm", "property": "Mössbauer parameters", "of": {"nucleus": "197Au"}, "method": {"name": "r²SCAN", "program": "dft", "known_error": "Those of linear gold(I) were 11 to 38% too small, and those of square-planar gold(III) up to 1.9 mm/s off, most of all where the measured one is near zero."}, "notes": ["Spin–orbit coupling is left out, which can move the gradients at and beside Hf and Au. In our tests it moved some heavy elements' by next to nothing, and Bi's in Bi₂Se₃ by over half.", "The line was fitted to shifts from −1.47 to +2.45 mm/s, so one outside that range may be further off."], "values": {"sites": {"Au": {"isomer_shift_mm_per_s": null, "quadrupole_splitting_mm_per_s": -0.28, "Vzz_1e21_V_per_m2": -2.6, "asymmetry": 0, "Vzz_axis": "along c"}}}, "structure": {"cell": {"a": 3.22, "c": 7.061}, "sites": [["Hf", "2g", 0, 0, 0.2339], ["Rh", "1c", 0.5, 0.5, 0], ["Au", "1d", 0.5, 0.5, 0.5]], "relaxed_in": "r²SCAN", "starting_structure": "a calculated one from the Alexandria database"}, "ground_state": {"method": "r²SCAN", "program": "dft", "energy_above_hull_meV_per_atom": 120, "magnetic_order": "none"}, "notes_on_the_results": {"notes": ["The parameters are for atoms at rest. Velocities are for the γ ray of 77.3 keV. The splitting has the sign of eQVzz, for the ground level's tabulated quadrupole moment Q of +547 mb (Stone, IAEA, INDC(NDS)-0833, 2021).", "At Au the isomer shift comes out as +5.32 mm/s.", "By Löwdin's projections in the DFT code, Au's d orbitals hold 9.51 electrons, and dxy + dx²−y² − (dxz + dyz)/2 − dz² is +0.02, with z along the axis of Vzz. These counts move charge from anions to cations, so they compare only between sites with like neighbours, and to about 0.03 electron. A positive imbalance makes Vzz more positive, but uneven p orbitals, which aren't counted, often outweigh it.", "The isomer shift is against a source in Pt, from the density at the nucleus by a straight line that is fitted to the measured shifts of 12 sites. It misses those by nearly a fifth of their range, so the shift isn't given as a value.", "The remaining notes are on the crystal's structure and ground state.", "The crystal lies 120 meV per atom above another structure of this formula, one built by analogy with a form of Hf₂RhPd, in space group C2/m."]}, "run_times": {"this_property": ["r²SCAN single point with electric field gradients (4 atoms, 13,750 k-points): 3.9 min on 4 vCPUs (Intel Xeon).", "r²SCAN single point with electric field gradients on a coarser k-mesh as a check (4 atoms, 5,184 k-points): 1.9 min on 4 vCPUs (Intel Xeon).", "r²SCAN single point (4 atoms, 2,890 k-points): 56 s on 4 vCPUs (Intel Xeon).", "Together these used 27 vCPU-minutes."]}}